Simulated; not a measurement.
{"material": "amorphous SiO₂/largely crystalline HfO₂ with an oxide layer of 50% Be and 50% Ga", "family": "dipole layers between amorphous silica and largely crystalline hafnia", "design": {"dopant": "Be", "codopant": "Ga", "share": 50}, "added_cations_1e14_per_cm2": {"Be": 3.63, "Ga": 3.63}, "method": "Learned potentials made this structure. NEP89 quenched the two films, and PET-MAD relaxed them, and then, with every mass set to 25 u, melted the middle of the stack at 5000 K, held it at 3200 K for 4.5 ps, cooled it to 1400 K in 9 ps and then to 100 K, and relaxed it. r²SCAN at 500 eV (PAW, Γ point, dipole correction) then relaxed it for up to 12 steps, towards 0.12 eV/Å. Atoms tagged 0 stayed where the potentials put them, and those tagged 2 moved as one body. The undoped stacks' and crystalline oxides' values were calculated beforehand in the DFT code, with the same PAW files. A threshold shift is the vacuum step of a blank, which is the same stack with a layer of HfO₂, less this stack's.", "check_against_measurements": "This method missed its check: for six elements, differences between mean shifts were 0.32 V off, where 0.25 was allowed and predicting no change gives 0.44. That supports a large change's direction, and not its size. The other quantities are unchecked. No measured shift was compared for Be. No measured shift was compared for Ga.", "limits": "There is no silicon channel, gate metal or fixed charge, and the layer was put at the interface by hand. The potentials have no explicit long-range electrostatics. PET-MAD's energies favour large dipoles more than r²SCAN's do, so it probably exaggerates differences between layers. The slab's free faces can set its gap. The melt's height is fixed by an assumed volume for each oxide, which the added thickness mostly repeats.", "note": "This is one small glass. Its step scatters from glass to glass by 0.6 to 1.2 V, depending on the layer, so only the mean of many is a prediction. A state's shares are as the DFT code divides it among the atoms, and another division would give other shares.", "zero_of_the_shifts": "The blank only adds HfO₂ to HfO₂, which should shift nothing, yet its vacuum step lies 0.26 ± 0.05 V from that of the stack with no layer, for an unknown cause. So the zero of these shifts is unsure by about that much, and those from the blank were mostly more negative than the measured ones.", "threshold_shift_of_all_cells_V": {"mean": 0.03, "standard_error": 0.076, "cells": 126, "mean_from_the_stack_with_no_layer": 0.293}, "r2SCAN": {"vacuum_step_hafnia_less_silica_eV": -1.512, "slab_gap_eV": 3.945, "highest_filled_state_shares": {"O": 0.94, "Si": 0.0, "Hf": 0.05, "Be": 0.0, "Ga": 0.01}, "lowest_empty_state_shares": {"O": 0.48, "Si": 0.03, "Hf": 0.11, "Be": 0.03, "Ga": 0.35}, "threshold_shift_V": -0.073, "largest_force_left_eV_per_angstrom": 0.061, "dopants": {"Be": {"effective_coordination_number": 3.14, "oxygen_bond_angstrom": 1.566, "share_of_its_oxygens_on_Si": 0.15, "share_of_its_oxygens_on_Hf": 0.77}, "Ga": {"effective_coordination_number": 3.73, "oxygen_bond_angstrom": 1.853, "share_of_its_oxygens_on_Si": 0.36, "share_of_its_oxygens_on_Hf": 0.57}}, "Si_O_Si_bridges": 43, "oxygens_on_one_Si": 10, "O_O_bonds": 0}, "structure_from_the_learned_potentials": {"cell_angstrom": [10.5, 10.5, 28.0], "elements": "O O Si O O O O Si O O O Si O O O Si O Si Si O O O O O O O Si O Si Si O O O Si O O Si O Si O Si O O O O Si O O Si O Si O O O O Si O O Si O O Si Si O O Si Si O Si Si O O O Hf O Hf O Hf Hf Hf Hf Hf O O O O O Hf O O O O O O O Hf O Hf O Hf O Hf O O Hf O Hf O Hf O O O Hf O O O O Hf O O O O O Hf O Hf Hf O O O Hf O Hf O O O O Hf O Hf O O O O O Be O O O Ga O Ga Ga Ga Be Be O O O O Be O", "tags": "011101100111100111110100110110010101000001100110000011000111101100001101111222121222221211121211222122211122121111222122121211211211111122222121111111111111111111", "positions_angstrom": [[8.967, 6.445, 8.196], [7.264, 1.948, 12.228], [1.436, 3.332, 12.044], [4.914, 6.85, 9.775], [9.405, 0.626, 8.082], [6.887, 4.522, 11.074], [8.391, 6.264, 12.464], [9.169, 3.607, 6.327], [5.308, 5.463, 5.368], [4.225, 5.275, 14.592], [7.17, 6.947, 14.79], [5.76, 0.572, 15.504], [3.539, 8.208, 11.736], [7.286, 8.563, 7.959], [1.901, 3.538, 7.609], [0.548, 0.497, 12.08], [8.085, 0.31, 10.319], [2.04, 4.343, 9.031], [9.45, 10.474, 9.546], [2.656, 9.391, 9.554], [4.008, 9.13, 7.448], [3.639, 4.69, 9.134], [6.119, 5.39, 7.801], [0.86, 5.498, 8.869], [3.442, 0.448, 11.353], [5.898, 2.214, 15.524], [3.455, 10.267, 8.444], [5.925, 7.583, 12.32], [2.738, 9.49, 11.155], [6.698, 5.622, 6.249], [3.082, 10.198, 5.287], [0.064, 0.596, 10.513], [2.336, 0.606, 7.62], [7.309, 0.328, 11.724], [7.866, 4.524, 5.902], [1.497, 1.753, 12.304], [9.377, 0.523, 6.455], [7.292, 7.122, 5.893], [1.704, 3.716, 6.006], [3.676, 7.601, 5.153], [1.979, 0.696, 6.025], [1.382, 9.58, 12.015], [4.829, 0.122, 14.258], [3.804, 6.419, 7.333], [4.608, 0.813, 8.967], [4.094, 4.622, 13.156], [5.824, 10.491, 11.231], [8.884, 2.026, 6.003], [8.414, 7.812, 8.87], [9.402, 3.874, 7.912], [4.685, 5.792, 8.524], [0.396, 0.261, 5.878], [1.68, 3.596, 10.434], [0.03, 3.891, 12.585], [2.661, 4.949, 5.443], [9.754, 5.168, 8.817], [0.123, 4.007, 5.645], [9.24, 4.951, 10.309], [6.294, 3.18, 11.711], [7.906, 3.502, 14.795], [7.677, 7.111, 10.166], [7.172, 8.71, 6.326], [8.027, 5.743, 11.022], [5.134, 2.54, 10.795], [8.358, 9.813, 5.956], [4.127, 9.036, 5.832], [3.829, 6.07, 5.75], [2.122, 2.226, 5.449], [4.736, 7.096, 11.393], [4.749, 0.983, 10.582], [5.762, 9.239, 5.66], [9.557, 8.854, 9.337], [7.747, 9.739, 12.828], [5.522, 0.676, 18.782], [0.309, 4.368, 19.182], [3.857, 9.392, 21.312], [0.355, 5.511, 22.792], [2.104, 1.555, 22.416], [5.48, 6.485, 15.544], [7.352, 4.148, 21.322], [5.794, 5.9, 18.745], [2.105, 6.808, 22.42], [9.095, 5.558, 20.841], [7.357, 7.956, 22.847], [9.092, 0.307, 20.829], [0.354, 7.953, 22.843], [3.974, 4.436, 19.204], [0.354, 4.145, 21.318], [2.107, 9.399, 17.202], [4.047, 8.062, 15.421], [5.69, 7.464, 17.313], [5.607, 8.277, 21.032], [6.032, 4.979, 16.849], [2.104, 5.557, 20.837], [9.661, 5.825, 14.664], [9.051, 10.12, 14.748], [7.352, 2.703, 22.845], [7.354, 9.394, 21.312], [9.101, 3.031, 21.029], [9.011, 5.89, 18.773], [9.104, 8.278, 21.028], [0.353, 9.393, 21.314], [7.349, 0.261, 22.787], [1.481, 1.308, 16.881], [0.34, 8.187, 17.502], [0.294, 9.566, 19.116], [9.1, 1.557, 22.415], [5.603, 3.031, 21.031], [2.031, 0.493, 18.709], [5.606, 5.56, 20.839], [7.344, 10.158, 19.035], [3.643, 1.758, 18.717], [0.311, 2.978, 17.522], [6.353, 2.246, 18.162], [3.856, 0.258, 22.785], [2.106, 3.028, 21.026], [0.355, 2.701, 22.838], [9.192, 0.362, 18.582], [5.602, 0.308, 20.827], [3.855, 7.952, 22.843], [3.883, 9.708, 19.158], [2.105, 8.278, 21.028], [7.403, 6.966, 19.136], [5.606, 6.807, 22.425], [7.374, 4.436, 19.052], [7.43, 3.404, 17.014], [5.602, 1.554, 22.415], [3.613, 6.929, 18.609], [2.22, 3.857, 17.608], [0.346, 0.26, 22.785], [4.013, 8.524, 17.484], [9.236, 4.54, 17.215], [2.062, 5.579, 18.716], [0.351, 1.608, 19.092], [1.482, 6.493, 16.826], [9.795, 9.884, 16.732], [7.351, 5.511, 22.803], [9.103, 6.808, 22.424], [3.851, 2.7, 22.845], [3.855, 4.144, 21.319], [2.102, 0.305, 20.832], [2.736, 3.836, 12.905], [3.854, 5.51, 22.794], [0.38, 3.634, 15.513], [7.272, 0.036, 15.437], [1.658, 0.046, 16.066], [9.262, 7.113, 16.89], [1.822, 10.038, 14.672], [0.333, 6.928, 19.05], [9.584, 4.047, 14.116], [4.227, 5.646, 11.933], [0.22, 5.438, 16.033], [3.464, 9.466, 14.398], [7.599, 7.797, 13.09], [3.426, 3.244, 18.374], [8.758, 6.995, 15.262], [9.134, 8.271, 14.371], [5.531, 3.615, 13.145], [9.948, 0.56, 13.247], [5.073, 10.412, 16.884], [6.503, 3.032, 14.372], [8.932, 1.955, 17.363]]}, "structure_after_r2SCAN": {"cell_angstrom": [10.5, 10.5, 28.0], "elements": "O O Si O O O O Si O O O Si O O O Si O Si Si O O O O O O O Si O Si Si O O O Si O O Si O Si O Si O O O O Si O O Si O Si O O O O Si O O Si O O Si Si O O Si Si O Si Si O O O Hf O Hf O Hf Hf Hf Hf Hf O O O O O Hf O O O O O O O Hf O Hf O Hf O Hf O O Hf O Hf O Hf O O O Hf O O O O Hf O O O O O Hf O Hf Hf O O O Hf O Hf O O O O Hf O Hf O O O O O Be O O O Ga O Ga Ga Ga Be Be O O O O Be O", "tags": "011101100111100111110100110110010101000001100110000011000111101100001101111222121222221211121211222122211122121111222122121211211211111122222121111111111111111111", "positions_angstrom": [[8.967, 6.445, 8.196], [7.276, 1.995, 12.259], [1.492, 3.389, 12.062], [4.952, 6.858, 9.755], [9.405, 0.626, 8.082], [6.905, 4.555, 11.096], [8.441, 6.291, 12.473], [9.169, 3.607, 6.327], [5.308, 5.463, 5.368], [4.318, 5.45, 14.553], [7.279, 7.133, 14.799], [5.869, 0.799, 15.476], [3.607, 8.208, 11.714], [7.286, 8.563, 7.959], [1.901, 3.538, 7.609], [0.638, 0.539, 12.021], [8.25, 0.408, 10.401], [2.045, 4.352, 9.029], [9.53, 10.482, 9.542], [2.677, 9.412, 9.576], [4.008, 9.13, 7.448], [3.646, 4.693, 9.127], [6.119, 5.39, 7.801], [0.86, 5.498, 8.869], [3.547, 0.425, 11.406], [5.99, 2.432, 15.536], [3.455, 10.267, 8.444], [5.979, 7.556, 12.332], [2.802, 9.491, 11.172], [6.698, 5.622, 6.249], [3.082, 10.198, 5.287], [0.236, 0.563, 10.426], [2.336, 0.606, 7.62], [7.374, 0.394, 11.736], [7.866, 4.524, 5.902], [1.574, 1.802, 12.267], [9.377, 0.523, 6.455], [7.292, 7.122, 5.893], [1.704, 3.716, 6.006], [3.676, 7.601, 5.153], [1.979, 0.696, 6.025], [1.463, 9.612, 12.054], [4.966, 0.345, 14.211], [3.804, 6.419, 7.333], [4.608, 0.813, 8.967], [4.134, 4.703, 13.165], [5.939, 10.512, 11.136], [8.884, 2.026, 6.003], [8.414, 7.812, 8.87], [9.402, 3.874, 7.912], [4.685, 5.792, 8.524], [0.396, 0.261, 5.878], [1.716, 3.639, 10.451], [0.086, 3.953, 12.595], [2.661, 4.949, 5.443], [9.754, 5.168, 8.817], [0.123, 4.007, 5.645], [9.246, 4.958, 10.312], [6.305, 3.214, 11.729], [7.967, 3.745, 14.774], [7.695, 7.129, 10.181], [7.172, 8.71, 6.326], [8.05, 5.765, 11.034], [5.164, 2.55, 10.808], [8.358, 9.813, 5.956], [4.127, 9.036, 5.832], [3.829, 6.07, 5.75], [2.122, 2.226, 5.449], [4.79, 7.102, 11.375], [4.807, 0.988, 10.572], [5.762, 9.239, 5.66], [9.556, 8.857, 9.34], [7.749, 9.79, 12.853], [5.606, 0.936, 18.747], [0.392, 4.644, 19.152], [3.941, 9.68, 21.278], [0.44, 5.799, 22.758], [2.188, 1.843, 22.381], [5.546, 6.721, 15.481], [7.437, 4.436, 21.288], [5.872, 6.166, 18.696], [2.19, 7.096, 22.386], [9.179, 5.846, 20.806], [7.441, 8.244, 22.813], [9.177, 0.595, 20.795], [0.439, 8.241, 22.808], [4.058, 4.705, 19.171], [0.439, 4.433, 21.283], [2.194, 9.654, 17.152], [4.116, 8.309, 15.363], [5.75, 7.7, 17.249], [5.692, 8.565, 20.997], [6.104, 5.231, 16.81], [2.188, 5.845, 20.802], [9.782, 6.047, 14.646], [9.128, 10.281, 14.695], [7.436, 2.991, 22.81], [7.438, 9.682, 21.278], [9.186, 3.319, 20.994], [9.101, 6.167, 18.735], [9.188, 8.566, 20.994], [0.438, 9.681, 21.279], [7.433, 0.549, 22.752], [1.571, 1.568, 16.865], [0.429, 8.446, 17.465], [0.379, 9.826, 19.079], [9.185, 1.845, 22.38], [5.687, 3.319, 20.996], [2.126, 0.751, 18.675], [5.69, 5.848, 20.804], [7.43, 10.425, 19.015], [3.724, 2.027, 18.687], [0.392, 3.227, 17.507], [6.435, 2.511, 18.156], [3.94, 0.546, 22.751], [2.19, 3.316, 20.991], [0.439, 2.989, 22.803], [9.278, 0.617, 18.539], [5.686, 0.596, 20.792], [3.939, 8.24, 22.808], [3.967, 9.969, 19.118], [2.189, 8.566, 20.994], [7.48, 7.226, 19.084], [5.69, 7.095, 22.391], [7.465, 4.704, 19.014], [7.512, 3.667, 17.008], [5.687, 1.842, 22.381], [3.688, 7.204, 18.584], [2.299, 4.118, 17.588], [0.431, 0.548, 22.751], [4.097, 8.78, 17.436], [9.329, 4.803, 17.184], [2.15, 5.85, 18.684], [0.438, 1.864, 19.07], [1.574, 6.744, 16.787], [9.889, 10.136, 16.688], [7.436, 5.799, 22.768], [9.188, 7.096, 22.39], [3.936, 2.988, 22.81], [3.939, 4.432, 21.285], [2.186, 0.593, 20.798], [2.779, 3.894, 12.953], [3.939, 5.798, 22.76], [0.452, 3.841, 15.491], [7.378, 0.264, 15.416], [1.744, 0.312, 16.042], [9.353, 7.37, 16.871], [1.929, 10.354, 14.64], [0.433, 7.203, 19.023], [9.639, 4.283, 14.092], [4.254, 5.656, 11.888], [0.358, 5.644, 15.993], [3.555, 9.754, 14.372], [7.672, 7.864, 13.063], [3.518, 3.512, 18.336], [8.873, 7.204, 15.266], [9.262, 8.442, 14.356], [5.556, 3.691, 13.154], [9.968, 0.639, 13.116], [5.17, 10.648, 16.851], [6.564, 3.258, 14.387], [9.009, 2.219, 17.35]]}, "run_times": ["melt and quench of 2 cells with the learned potential PET-MAD, 64 runs (162 atoms): 2,162 to 5,181 s each on 4 vCPUs (AMD EPYC, Intel Xeon).", "r²SCAN relaxation, 127 runs (162 atoms): 99 to 544 s each on 16 vCPUs (AMD EPYC, Intel Xeon).", "HSE06 single point, 4 runs (162 atoms): 390 to 727 s each on 16 vCPUs (AMD EPYC, Intel Xeon)."]}